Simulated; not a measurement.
{"formula": "Sc3Zn9Al2", "space_group": "Immm", "property": "electric field gradients and quadrupole couplings", "method": {"name": "r²SCAN", "program": "dft", "known_error": "In our tests on 74 crystals, 83 quadrupole couplings of various elements lay typically 10% from the measured ones, and within 25% four times in five, though small ones can be far off."}, "notes": ["The gradients are for atoms at rest. Vzz is the tensor's principal value of largest size. A coupling is the size of eQVzz/h, for the isotope's tabulated quadrupole moment Q (Stone, IAEA, INDC(NDS)-0833, 2021). A site's number counts its element's sites in the structure's order."], "caution": "Some of these results are doubtful; see the notes after them.", "values": {"sites": {"Sc1": {"Vzz_1e21_V_per_m2": -2.27, "asymmetry": 0.48, "isotope": "45Sc", "quadrupole_coupling_size_MHz": 12.1, "highest_NQR_line_MHz": 2.53}, "Sc2": {"Vzz_1e21_V_per_m2": -0.85, "asymmetry": 0.91, "isotope": "45Sc", "quadrupole_coupling_size_MHz": 4.51, "highest_NQR_line_MHz": 0.88}, "Zn1": {"Vzz_1e21_V_per_m2": 0.54, "asymmetry": 0.83, "isotope": "67Zn", "quadrupole_coupling_size_MHz": 1.61, "highest_NQR_line_MHz": 0.437}, "Zn2": {"Vzz_1e21_V_per_m2": 3.64, "asymmetry": 0.55, "isotope": "67Zn", "quadrupole_coupling_size_MHz": 10.7, "highest_NQR_line_MHz": 3.06}, "Zn3": {"Vzz_1e21_V_per_m2": 2.25, "asymmetry": 0.54, "isotope": "67Zn", "quadrupole_coupling_size_MHz": 6.65, "highest_NQR_line_MHz": 1.9}, "Al": {"Vzz_1e21_V_per_m2": -1.81, "asymmetry": 0.04, "Vzz_axis": "along c", "isotope": "27Al", "quadrupole_coupling_size_MHz": 6.41, "highest_NQR_line_MHz": 1.92}}}, "structure": {"cell": {"a": 4.117, "b": 9.122, "c": 12.105}, "sites": [["Sc", "2a", 0, 0, 0], ["Sc", "4i", 0, 0, 0.2938], ["Zn", "2d", 0.5, 0, 0.5], ["Zn", "8l", 0, 0.2793, 0.1411], ["Zn", "8l", 0, 0.3676, 0.3413], ["Al", "4h", 0, 0.1875, 0.5]], "relaxed_in": "r²SCAN", "starting_structure": "a calculated one from the Alexandria database"}, "ground_state": {"method": "r²SCAN", "program": "dft", "energy_above_hull_meV_per_atom": 10, "magnetic_order": "none"}, "notes_on_the_results": {"notes": ["By Löwdin's projections, Al's p orbital along the axis of Vzz holds 1.22 electrons, and the two across it 1.09 each on average. These counts move charge from anions to cations, so they compare only between sites with like neighbours, and to about 0.03 electron. In our tests an imbalance of under 0.2 electron followed the gradient poorly.", "At Sc1, Sc2, Zn1, Zn2 and Zn3, a coarser mesh of k-points may change the gradient by up to a quarter, or by 0.04 × 10²¹ V/m² where it is small.", "Where the asymmetry is near 1, Vzz's sign and axis say little."]}, "run_times": {"this_property": ["r²SCAN single point with electric field gradients, 2 runs (14 atoms): 13 s (384 k-points) and 19 s (864 k-points) on 16 vCPUs (AMD EPYC).", "r²SCAN single point (14 atoms, 384 k-points): 19 s on 16 vCPUs (AMD EPYC).", "Together these used 14 vCPU-minutes."]}}